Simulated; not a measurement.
{"material": "amorphous B₂Si₂O₇ on SiGe", "family": "amorphous insulators on silicon, germanium and other cubic channels", "design": {"channel": "SiGe", "host": "B", "guest": "Si", "share": 0.5, "nitrogen": 0}, "what": "one periodic stack of amorphous B₂Si₂O₇ and SiGe(001), with two interfaces", "formula": "B26Ge44O107Si70", "method": "A stack is periodic, with two abrupt interfaces on SiGe(001), and has no native oxide, interlayer, hydrogen or fixed charge. The insulator has just enough extra anions to take the electrons of the faces' cut bonds. The channel is an unstrained, ordered cell of eight atoms, and not a random alloy. The insulator was melted and quenched between the faces by the learned potential PET-MAD, with every mass set to 25 u, under restraints that keep the channel whole, its back bonds free of anions, the anions apart and the film unpolarised. Then r²SCAN relaxed it for up to about eight steps at one k-point, with the channel's inner planes held, and lined up the two sides by the potentials at their atoms. The insulator's edges are medians over 6 cells of the glass alone, which PET-MAD quenched and r²SCAN relaxed. They are from PBE0 with 1/ε∞ of exact exchange, in one snapshot of PET-MAD's zero-point and 300 K vibrations. The channel's edges are HSE06's at r²SCAN's lattice, with the valence edge raised as spin–orbit coupling raises r²SCAN's. The code is our DFT code, but for the channel's lattice and spin–orbit shift and the glass's ε∞, which are VASP's.", "check_against_measurements": {"summary": "This method failed its check, against internal photoemission from one group on 12 channels and photoemission from seven groups on silicon. Between channels, a change in the insulator's conduction edge over the channel's valence edge was 0.68 eV off (root mean square), where 0.5 was allowed and predicting no change gives 0.70. A change of insulator was 0.69 eV off for electrons, against 0.64, and 0.87 for holes, against 0.92. Without silica, both were about twice as far off as predicting no change. Against internal photoemission, the conduction edges of insulators other than silica lay 0.5 eV too low on silicon, on average, and 0.5 eV too high on germanium. Barriers for holes were 0.7 eV too high on average, and Al₂O₃'s and HfO₂'s on silicon 0.9 to 2.3 eV too high. Nine of the alloy channels weren't compared, SiGe among them. The channel's gap, which the barrier for electrons subtracts, is unchecked, as are the density, the permittivity and the bonds.", "properties": {}}, "caveats": ["The potential feels no long-range field, and it sets where the ions near the interface end up, and so the interface's dipole. Melting eight pairs again in r²SCAN moved their mean barriers by up to 0.7 eV, and the standard errors leave that out.", "A stack has a gap if r²SCAN gives it over 0.3 eV at its one k-point. The others are averaged in, and the mean is unsound if they are the majority.", "By our own rule, a cell is partly crystallised if its cations' strongest Bragg peak is over half a perfect crystal's. Glassy ones have 0.15 to 0.4 of it, and some lie between.", "The hybrid's gaps of these glasses can miss those of real films by about 2 eV either way. Silica's is 9.9 eV against a measured 8.9 (Afanas'ev and Stesmans, 2000)."], "this_stack": {"electron_barrier_ev": 5.435, "hole_barrier_ev": 4.111, "r2scan_gap_at_one_k_point_ev": 0.538}, "mean_of_all_stacks": {"electron_barrier_ev": 4.119, "hole_barrier_ev": 5.427, "percent_with_a_gap": 90.0}, "partly_crystallised": false, "strongest_bragg_peak_of_the_cations": 0.213, "mean_atom_of_the_channel_faces": {"bonds_to_insulator_anions": 2.0, "bonds_to_insulator_cations": 0.062, "bonds_along_the_face": 0.0, "share_with_under_four_bonds": 0.062}, "largest_force_left_ev_angstrom": 0.158, "quench_ps": 13.8, "structure_from_learned_potential": {"lattice_angstrom": [[11.106, 0.0, 0.0], [0.0, 11.106, 0.0], [0.0, 0.0, 34.747]], "sites_fractional": [["Si", 0.9715, 0.9585, 0.4093], ["Ge", 0.2531, 0.2298, 0.3985], ["Si", 0.0275, 0.5055, 0.3902], ["Ge", 0.2496, 0.7638, 0.3951], ["Si", 0.5401, 0.0119, 0.4007], ["Ge", 0.7267, 0.2429, 0.3945], ["Si", 0.5139, 0.5079, 0.3971], ["Ge", 0.7527, 0.7497, 0.3968], ["Si", 0.1419, 0.3682, 0.357], ["Ge", 0.3799, 0.0994, 0.3608], ["Si", 0.1055, 0.8753, 0.3599], ["Ge", 0.3901, 0.6366, 0.3591], ["Si", 0.601, 0.366, 0.3545], ["Ge", 0.8924, 0.124, 0.3667], ["Si", 0.6287, 0.8779, 0.3564], ["Ge", 0.8763, 0.614, 0.3569], ["Si", 0.0062, 0.2483, 0.3213], ["Ge", 0.2392, 0.9934, 0.3202], ["Si", 0.9978, 0.7469, 0.3186], ["Ge", 0.2571, 0.5073, 0.3197], ["Si", 0.4882, 0.2353, 0.318], ["Ge", 0.7587, 0.0093, 0.3209], ["Si", 0.5075, 0.7559, 0.318], ["Ge", 0.7388, 0.4925, 0.3191], ["Si", 0.1223, 0.125, 0.2797], ["Ge", 0.3778, 0.375, 0.2797], ["Si", 0.1223, 0.625, 0.2797], ["Ge", 0.3778, 0.875, 0.2797], ["Si", 0.6223, 0.125, 0.2797], ["Ge", 0.8778, 0.375, 0.2797], ["Si", 0.6223, 0.625, 0.2797], ["Ge", 0.8778, 0.875, 0.2797], ["Si", 0.0027, 0.0, 0.2397], ["Ge", 0.2472, 0.25, 0.2397], ["Si", 0.0027, 0.5, 0.2397], ["Ge", 0.2472, 0.75, 0.2397], ["Si", 0.5027, 0.0, 0.2397], ["Ge", 0.7472, 0.25, 0.2397], ["Si", 0.5027, 0.5, 0.2397], ["Ge", 0.7472, 0.75, 0.2397], ["Si", 0.1223, 0.375, 0.1998], ["Ge", 0.3778, 0.125, 0.1998], ["Si", 0.1223, 0.875, 0.1998], ["Ge", 0.3778, 0.625, 0.1998], ["Si", 0.6223, 0.375, 0.1998], ["Ge", 0.8778, 0.125, 0.1998], ["Si", 0.6223, 0.875, 0.1998], ["Ge", 0.8778, 0.625, 0.1998], ["Si", 0.0027, 0.25, 0.1598], ["Ge", 0.2472, 0.0, 0.1598], ["Si", 0.0027, 0.75, 0.1598], ["Ge", 0.2472, 0.5, 0.1598], ["Si", 0.5027, 0.25, 0.1598], ["Ge", 0.7472, 0.0, 0.1598], ["Si", 0.5027, 0.75, 0.1598], ["Ge", 0.7472, 0.5, 0.1598], ["Si", 0.1223, 0.125, 0.1199], ["Ge", 0.3778, 0.375, 0.1199], ["Si", 0.1223, 0.625, 0.1199], ["Ge", 0.3778, 0.875, 0.1199], ["Si", 0.6223, 0.125, 0.1199], ["Ge", 0.8778, 0.375, 0.1199], ["Si", 0.6223, 0.625, 0.1199], ["Ge", 0.8778, 0.875, 0.1199], ["Si", 0.0023, 0.0014, 0.0793], ["Ge", 0.2539, 0.2512, 0.0793], ["Si", 0.9975, 0.5057, 0.0804], ["Ge", 0.2458, 0.7535, 0.0771], ["Si", 0.5021, 0.0011, 0.0796], ["Ge", 0.7448, 0.2535, 0.078], ["Si", 0.5032, 0.5001, 0.0782], ["Ge", 0.7529, 0.7408, 0.0813], ["Si", 0.1256, 0.3857, 0.0433], ["Ge", 0.3988, 0.1399, 0.0376], ["Si", 0.1114, 0.8768, 0.036], ["Ge", 0.3826, 0.6284, 0.0372], ["Si", 0.6336, 0.388, 0.0361], ["Ge", 0.8941, 0.1419, 0.0386], ["Si", 0.62, 0.8616, 0.0443], ["Ge", 0.9003, 0.6487, 0.0387], ["Si", 0.0348, 0.2611, 0.9981], ["Ge", 0.2287, 0.0422, 0.0069], ["Si", 0.053, 0.7614, 0.9783], ["Ge", 0.2217, 0.5282, 0.0001], ["Si", 0.513, 0.2782, 0.9925], ["Ge", 0.7537, 0.9968, 0.0137], ["Si", 0.5324, 0.7229, 0.9979], ["Ge", 0.7601, 0.533, 0.9968], ["Si", 0.768, 0.7799, 0.5089], ["O", 0.2404, 0.4633, 0.9528], ["O", 0.8346, 0.9106, 0.5123], ["B", 0.1235, 0.5006, 0.5519], ["Si", 0.1375, 0.3971, 0.6319], ["Si", 0.8393, 0.2221, 0.8713], ["O", 0.5711, 0.7455, 0.6093], ["B", 0.3775, 0.2548, 0.8878], ["O", 0.9991, 0.4917, 0.4371], ["O", 0.8731, 0.2323, 0.5303], ["O", 0.5834, 0.4076, 0.4723], ["Si", 0.8006, 0.6627, 0.7075], ["O", 0.2037, 0.4619, 0.8576], ["B", 0.3952, 0.7171, 0.5208], ["O", 0.5491, 0.9699, 0.513], ["O", 0.5939, 0.3394, 0.6057], ["O", 0.3018, 0.773, 0.8311], ["O", 0.8857, 0.7664, 0.726], ["B", 0.3543, 0.5338, 0.62], ["O", 0.4467, 0.764, 0.4881], ["O", 0.1886, 0.4576, 0.5193], ["O", 0.0493, 0.6012, 0.5465], ["O", 0.256, 0.1032, 0.6344], ["B", 0.6391, 0.9767, 0.9522], ["B", 0.7425, 0.443, 0.7437], ["O", 0.5843, 0.1503, 0.709], ["O", 0.6196, 0.5776, 0.8609], ["B", 0.7697, 0.8071, 0.8115], ["O", 0.8966, 0.936, 0.9137], ["O", 0.0533, 0.8311, 0.5177], ["O", 0.7047, 0.361, 0.7164], ["Si", 0.5439, 0.1145, 0.5207], ["O", 0.7468, 0.5642, 0.737], ["B", 0.5701, 0.458, 0.5991], ["O", 0.8547, 0.7263, 0.8238], ["O", 0.4173, 0.504, 0.8623], ["O", 0.0282, 0.8143, 0.7824], ["O", 0.546, 0.9722, 0.9275], ["Si", 0.542, 0.8698, 0.4795], ["O", 0.6908, 0.7356, 0.6872], ["O", 0.0226, 0.2395, 0.7295], ["O", 0.9976, 0.8127, 0.6254], ["B", 0.2983, 0.5022, 0.5118], ["B", 0.052, 0.3361, 0.705], ["O", 0.6299, 0.1221, 0.4105], ["O", 0.6473, 0.5233, 0.4186], ["O", 0.3632, 0.2525, 0.4353], ["O", 0.459, 0.7844, 0.9626], ["Si", 0.9197, 0.871, 0.7561], ["B", 0.6655, 0.4234, 0.4434], ["B", 0.1304, 0.2025, 0.4665], ["O", 0.8926, 0.3357, 0.8945], ["O", 0.876, 0.6851, 0.499], ["O", 0.5724, 0.1187, 0.6352], ["Si", 0.5925, 0.2522, 0.9051], ["B", 0.2704, 0.73, 0.8618], ["O", 0.8075, 0.2635, 0.8287], ["O", 0.1254, 0.1868, 0.4268], ["Si", 0.9946, 0.9871, 0.8831], ["O", 0.879, 0.5977, 0.6747], ["O", 0.1301, 0.6126, 0.4071], ["O", 0.7695, 0.4055, 0.7805], ["O", 0.0634, 0.0084, 0.6077], ["O", 0.0076, 0.067, 0.5232], ["O", 0.5856, 0.3848, 0.8853], ["Si", 0.7078, 0.2141, 0.7232], ["Si", 0.9964, 0.7636, 0.8249], ["O", 0.1261, 0.1541, 0.987], ["B", 0.4646, 0.4407, 0.4684], ["O", 0.2877, 0.007, 0.9611], ["O", 0.1038, 0.6278, 0.9854], ["O", 0.0568, 0.6401, 0.8401], ["O", 0.3921, 0.3581, 0.9832], ["O", 0.6642, 0.5354, 0.5903], ["O", 0.4227, 0.4834, 0.4331], ["O", 0.4747, 0.1796, 0.8895], ["Si", 0.1105, 0.1276, 0.6325], ["O", 0.3446, 0.3046, 0.8536], ["O", 0.184, 0.8893, 0.6513], ["Si", 0.4639, 0.8516, 0.921], ["B", 0.9702, 0.1816, 0.5138], ["B", 0.7631, 0.1901, 0.5418], ["O", 0.9183, 0.7506, 0.9584], ["Si", 0.3075, 0.9723, 0.6466], ["O", 0.6616, 0.8002, 0.8303], ["O", 0.6582, 0.0671, 0.9776], ["O", 0.8199, 0.1521, 0.7009], ["O", 0.2356, 0.1846, 0.4862], ["B", 0.768, 0.288, 0.7927], ["O", 0.3309, 0.8809, 0.9044], ["O", 0.7979, 0.8888, 0.7835], ["O", 0.6362, 0.6321, 0.9819], ["O", 0.2772, 0.8524, 0.4323], ["O", 0.4496, 0.1678, 0.49], ["O", 0.6727, 0.8016, 0.4734], ["O", 0.2776, 0.4558, 0.6364], ["O", 0.3212, 0.2944, 0.9208], ["B", 0.9628, 0.5071, 0.6745], ["Si", 0.5999, 0.197, 0.5978], ["O", 0.0965, 0.6542, 0.4738], ["O", 0.9724, 0.4333, 0.7064], ["O", 0.9354, 0.112, 0.8685], ["O", 0.5815, 0.2692, 0.9514], ["O", 0.3428, 0.6588, 0.6214], ["O", 0.5258, 0.766, 0.8902], ["O", 0.0159, 0.8797, 0.8528], ["O", 0.8171, 0.7184, 0.604], ["B", 0.0803, 0.9041, 0.6289], ["O", 0.7202, 0.8803, 0.9566], ["B", 0.3208, 0.4263, 0.8578], ["O", 0.998, 0.3382, 0.9606], ["O", 0.8205, 0.4888, 0.9504], ["O", 0.7269, 0.1975, 0.7696], ["Si", 0.9745, 0.9438, 0.5023], ["O", 0.7621, 0.7371, 0.8979], ["O", 0.1343, 0.8293, 0.9464], ["O", 0.7149, 0.1827, 0.8935], ["O", 0.0271, 0.4925, 0.6422], ["O", 0.138, 0.4445, 0.5841], ["O", 0.4063, 0.0077, 0.6799], ["O", 0.4546, 0.4974, 0.5988], ["O", 0.6792, 0.1676, 0.5132], ["O", 0.9961, 0.9669, 0.4552], ["O", 0.959, 0.9973, 0.7368], ["O", 0.5071, 0.1517, 0.564], ["B", 0.3189, 0.3702, 0.9514], ["Si", 0.6849, 0.6807, 0.5886], ["Si", 0.9338, 0.4254, 0.9285], ["Si", 0.1206, 0.5685, 0.8752], ["O", 0.8596, 0.8682, 0.404], ["Si", 0.4264, 0.7629, 0.6018], ["O", 0.4134, 0.7683, 0.5552], ["O", 0.0252, 0.521, 0.9072], ["O", 0.6882, 0.7286, 0.5437], ["Si", 0.8267, 0.8198, 0.9297], ["B", 0.3487, 0.2017, 0.4715], ["O", 0.3874, 0.4268, 0.4977], ["B", 0.0768, 0.5871, 0.4436], ["Si", 0.6456, 0.7184, 0.869], ["O", 0.0279, 0.2385, 0.4843], ["O", 0.2192, 0.6698, 0.8907], ["Si", 0.9609, 0.1202, 0.7108], ["O", 0.1266, 0.015, 0.9017], ["O", 0.6271, 0.9353, 0.6801], ["O", 0.0348, 0.0975, 0.6718], ["Si", 0.0186, 0.6899, 0.5121], ["O", 0.8076, 0.875, 0.6502], ["O", 0.5118, 0.9366, 0.439], ["O", 0.321, 0.6208, 0.5172], ["O", 0.3871, 0.8951, 0.6159], ["B", 0.8759, 0.8005, 0.6272], ["Si", 0.5453, 0.0534, 0.6763], ["O", 0.7508, 0.3396, 0.4353], ["B", 0.5397, 0.4881, 0.8696], ["O", 0.141, 0.3334, 0.6789], ["Si", 0.2162, 0.9351, 0.9282], ["B", 0.7071, 0.8484, 0.6718], ["O", 0.7353, 0.1758, 0.5797], ["O", 0.0936, 0.2593, 0.6149]]}, "structure_after_r2scan": {"lattice_angstrom": [[11.106, 0.0, 0.0], [0.0, 11.106, 0.0], [0.0, 0.0, 34.747]], "sites_fractional": [["Si", 0.9734, 0.9543, 0.4099], ["Ge", 0.2516, 0.2342, 0.4009], ["Si", 0.0284, 0.4998, 0.3901], ["Ge", 0.2451, 0.7579, 0.3981], ["Si", 0.5345, 0.0097, 0.401], ["Ge", 0.7214, 0.2378, 0.397], ["Si", 0.5185, 0.509, 0.3981], ["Ge", 0.764, 0.7578, 0.3886], ["Si", 0.1425, 0.365, 0.3567], ["Ge", 0.3749, 0.1009, 0.3626], ["Si", 0.1076, 0.8694, 0.3611], ["Ge", 0.3909, 0.638, 0.3614], ["Si", 0.5989, 0.3605, 0.3565], ["Ge", 0.8901, 0.1231, 0.3693], ["Si", 0.623, 0.8803, 0.3557], ["Ge", 0.8772, 0.6048, 0.3557], ["Si", 0.004, 0.2451, 0.3215], ["Ge", 0.2384, 0.9913, 0.3205], ["Si", 0.9973, 0.7471, 0.3186], ["Ge", 0.2582, 0.5076, 0.3202], ["Si", 0.4861, 0.2339, 0.3185], ["Ge", 0.7603, 0.009, 0.3212], ["Si", 0.5046, 0.7534, 0.3178], ["Ge", 0.7338, 0.4875, 0.319], ["Si", 0.1223, 0.125, 0.2797], ["Ge", 0.3778, 0.375, 0.2797], ["Si", 0.1223, 0.625, 0.2797], ["Ge", 0.3778, 0.875, 0.2797], ["Si", 0.6223, 0.125, 0.2797], ["Ge", 0.8778, 0.375, 0.2797], ["Si", 0.6223, 0.625, 0.2797], ["Ge", 0.8778, 0.875, 0.2797], ["Si", 0.0027, 0.0, 0.2397], ["Ge", 0.2472, 0.25, 0.2397], ["Si", 0.0027, 0.5, 0.2397], ["Ge", 0.2472, 0.75, 0.2397], ["Si", 0.5027, 0.0, 0.2397], ["Ge", 0.7472, 0.25, 0.2397], ["Si", 0.5027, 0.5, 0.2397], ["Ge", 0.7472, 0.75, 0.2397], ["Si", 0.1223, 0.375, 0.1998], ["Ge", 0.3778, 0.125, 0.1998], ["Si", 0.1223, 0.875, 0.1998], ["Ge", 0.3778, 0.625, 0.1998], ["Si", 0.6223, 0.375, 0.1998], ["Ge", 0.8778, 0.125, 0.1998], ["Si", 0.6223, 0.875, 0.1998], ["Ge", 0.8778, 0.625, 0.1998], ["Si", 0.0027, 0.25, 0.1598], ["Ge", 0.2472, 0.0, 0.1598], ["Si", 0.0027, 0.75, 0.1598], ["Ge", 0.2472, 0.5, 0.1598], ["Si", 0.5027, 0.25, 0.1598], ["Ge", 0.7472, 0.0, 0.1598], ["Si", 0.5027, 0.75, 0.1598], ["Ge", 0.7472, 0.5, 0.1598], ["Si", 0.1223, 0.125, 0.1199], ["Ge", 0.3778, 0.375, 0.1199], ["Si", 0.1223, 0.625, 0.1199], ["Ge", 0.3778, 0.875, 0.1199], ["Si", 0.6223, 0.125, 0.1199], ["Ge", 0.8778, 0.375, 0.1199], ["Si", 0.6223, 0.625, 0.1199], ["Ge", 0.8778, 0.875, 0.1199], ["Si", 0.9995, 0.0028, 0.079], ["Ge", 0.2544, 0.2517, 0.08], ["Si", 0.9953, 0.507, 0.0809], ["Ge", 0.246, 0.7537, 0.0779], ["Si", 0.5015, 0.0021, 0.0803], ["Ge", 0.746, 0.2525, 0.0784], ["Si", 0.5035, 0.4997, 0.0786], ["Ge", 0.7533, 0.7397, 0.0823], ["Si", 0.1238, 0.3861, 0.0447], ["Ge", 0.4019, 0.1431, 0.0383], ["Si", 0.1154, 0.8803, 0.0374], ["Ge", 0.3819, 0.6279, 0.0378], ["Si", 0.6373, 0.3895, 0.0369], ["Ge", 0.8901, 0.1414, 0.0371], ["Si", 0.6188, 0.8587, 0.0465], ["Ge", 0.9035, 0.6542, 0.0392], ["Si", 0.0353, 0.2612, 0.9996], ["Ge", 0.2339, 0.0441, 0.0091], ["Si", 0.0588, 0.7675, 0.9813], ["Ge", 0.2206, 0.5271, 0.0018], ["Si", 0.515, 0.2804, 0.9949], ["Ge", 0.7457, 0.9943, 0.0143], ["Si", 0.5328, 0.7263, 0.0002], ["Ge", 0.7628, 0.5362, 0.9989], ["Si", 0.7603, 0.7742, 0.5058], ["O", 0.2402, 0.4619, 0.9548], ["O", 0.829, 0.9039, 0.5077], ["B", 0.1155, 0.4907, 0.5508], ["Si", 0.1278, 0.3945, 0.6313], ["Si", 0.8401, 0.2249, 0.8721], ["O", 0.5672, 0.7452, 0.6086], ["B", 0.38, 0.2531, 0.8906], ["O", 0.993, 0.4854, 0.4363], ["O", 0.8759, 0.219, 0.5348], ["O", 0.5897, 0.4222, 0.4752], ["Si", 0.7925, 0.6629, 0.7078], ["O", 0.2072, 0.4625, 0.8593], ["B", 0.3855, 0.7216, 0.5223], ["O", 0.5439, 0.9646, 0.5098], ["O", 0.5868, 0.3361, 0.6001], ["O", 0.3204, 0.7601, 0.8339], ["O", 0.8713, 0.7692, 0.7279], ["B", 0.3449, 0.534, 0.619], ["O", 0.4399, 0.7561, 0.4886], ["O", 0.1893, 0.4548, 0.5193], ["O", 0.0344, 0.5856, 0.5449], ["O", 0.2485, 0.0996, 0.6354], ["B", 0.6367, 0.9834, 0.9544], ["B", 0.7397, 0.4406, 0.7439], ["O", 0.5799, 0.1449, 0.7105], ["O", 0.6254, 0.5751, 0.8653], ["B", 0.7747, 0.8152, 0.819], ["O", 0.903, 0.9243, 0.9068], ["O", 0.0429, 0.8191, 0.5183], ["O", 0.6995, 0.3571, 0.7175], ["Si", 0.5456, 0.1078, 0.5198], ["O", 0.7418, 0.5616, 0.737], ["B", 0.5596, 0.4549, 0.5958], ["O", 0.8664, 0.754, 0.8368], ["O", 0.4215, 0.5026, 0.8645], ["O", 0.0219, 0.8082, 0.7829], ["O", 0.5588, 0.964, 0.9258], ["Si", 0.5333, 0.8614, 0.4775], ["O", 0.6821, 0.7346, 0.6875], ["O", 0.0153, 0.2403, 0.7302], ["O", 0.9918, 0.8064, 0.6258], ["B", 0.2954, 0.5102, 0.5136], ["B", 0.0433, 0.3356, 0.7047], ["O", 0.6279, 0.1143, 0.4137], ["O", 0.6546, 0.5234, 0.4185], ["O", 0.3642, 0.2624, 0.4366], ["O", 0.4603, 0.7922, 0.9654], ["Si", 0.9123, 0.8702, 0.758], ["B", 0.669, 0.4262, 0.4451], ["B", 0.136, 0.202, 0.4703], ["O", 0.893, 0.3392, 0.8955], ["O", 0.8662, 0.676, 0.4972], ["O", 0.5588, 0.1253, 0.6364], ["Si", 0.5955, 0.2508, 0.9077], ["B", 0.284, 0.7196, 0.8642], ["O", 0.8019, 0.2632, 0.83], ["O", 0.1259, 0.1924, 0.4304], ["Si", 0.0057, 0.9936, 0.8822], ["O", 0.8768, 0.6024, 0.6757], ["O", 0.1291, 0.6051, 0.4077], ["O", 0.7702, 0.404, 0.7808], ["O", 0.0534, 0.0045, 0.6096], ["O", 0.0056, 0.0531, 0.5245], ["O", 0.587, 0.3843, 0.8894], ["Si", 0.7028, 0.2105, 0.724], ["Si", 0.0084, 0.7756, 0.8277], ["O", 0.1297, 0.1559, 0.9899], ["B", 0.471, 0.4561, 0.471], ["O", 0.2928, 0.0106, 0.9632], ["O", 0.1077, 0.6317, 0.9869], ["O", 0.0652, 0.6506, 0.8436], ["O", 0.3971, 0.3631, 0.9844], ["O", 0.652, 0.535, 0.5872], ["O", 0.4294, 0.4947, 0.4352], ["O", 0.4773, 0.1777, 0.893], ["Si", 0.103, 0.123, 0.6338], ["O", 0.3478, 0.304, 0.8567], ["O", 0.1782, 0.885, 0.6517], ["Si", 0.4642, 0.8517, 0.9223], ["B", 0.9723, 0.1705, 0.5173], ["B", 0.7638, 0.1782, 0.5446], ["O", 0.9229, 0.764, 0.9617], ["Si", 0.3012, 0.9696, 0.6478], ["O", 0.6643, 0.7989, 0.836], ["O", 0.6252, 0.0597, 0.9845], ["O", 0.8152, 0.1485, 0.702], ["O", 0.2446, 0.1845, 0.4882], ["B", 0.7654, 0.2871, 0.7932], ["O", 0.3331, 0.8876, 0.906], ["O", 0.7968, 0.8872, 0.7881], ["O", 0.638, 0.6371, 0.9846], ["O", 0.2565, 0.8362, 0.4384], ["O", 0.4597, 0.1736, 0.4889], ["O", 0.6632, 0.7922, 0.4705], ["O", 0.2647, 0.4605, 0.6361], ["O", 0.3228, 0.2912, 0.9237], ["B", 0.9546, 0.5065, 0.6741], ["Si", 0.5923, 0.192, 0.5971], ["O", 0.0893, 0.646, 0.4739], ["O", 0.9626, 0.432, 0.706], ["O", 0.9402, 0.1177, 0.8698], ["O", 0.5868, 0.2654, 0.9544], ["O", 0.339, 0.6595, 0.6201], ["O", 0.5163, 0.7549, 0.8932], ["O", 0.0502, 0.8977, 0.8503], ["O", 0.8103, 0.7132, 0.603], ["B", 0.0736, 0.8986, 0.6294], ["O", 0.7435, 0.9135, 0.96], ["B", 0.3244, 0.4257, 0.8597], ["O", 0.9975, 0.337, 0.9619], ["O", 0.8252, 0.4928, 0.9524], ["O", 0.7239, 0.1955, 0.7707], ["Si", 0.9714, 0.9346, 0.5014], ["O", 0.7461, 0.7409, 0.9073], ["O", 0.1408, 0.8324, 0.9486], ["O", 0.7195, 0.183, 0.8965], ["O", 0.0152, 0.4882, 0.6413], ["O", 0.1288, 0.4346, 0.5832], ["O", 0.3985, 0.0068, 0.6816], ["O", 0.4435, 0.4907, 0.5986], ["O", 0.6838, 0.1554, 0.5149], ["O", 0.0027, 0.9654, 0.4553], ["O", 0.9525, 0.9985, 0.7402], ["O", 0.5045, 0.1386, 0.5632], ["B", 0.3209, 0.3707, 0.9531], ["Si", 0.6783, 0.6792, 0.5865], ["Si", 0.9354, 0.427, 0.9297], ["Si", 0.1261, 0.57, 0.8773], ["O", 0.8596, 0.8607, 0.4107], ["Si", 0.4226, 0.7651, 0.6016], ["O", 0.4084, 0.7799, 0.5553], ["O", 0.0295, 0.5224, 0.9091], ["O", 0.682, 0.7306, 0.5421], ["Si", 0.8323, 0.8275, 0.9316], ["B", 0.3551, 0.2064, 0.4723], ["O", 0.3943, 0.4468, 0.5005], ["B", 0.0719, 0.5793, 0.4438], ["Si", 0.6426, 0.7167, 0.8739], ["O", 0.0355, 0.233, 0.4902], ["O", 0.2293, 0.6659, 0.8939], ["Si", 0.956, 0.1184, 0.7122], ["O", 0.1269, 0.0246, 0.9065], ["O", 0.6206, 0.935, 0.6782], ["O", 0.0335, 0.0925, 0.6743], ["Si", 0.0073, 0.6788, 0.5115], ["O", 0.8011, 0.8687, 0.6495], ["O", 0.4979, 0.9255, 0.4368], ["O", 0.3059, 0.6286, 0.5226], ["O", 0.3852, 0.8949, 0.6181], ["B", 0.8694, 0.7947, 0.6264], ["Si", 0.5373, 0.0526, 0.6765], ["O", 0.7462, 0.3342, 0.4378], ["B", 0.5431, 0.4864, 0.8724], ["O", 0.1336, 0.334, 0.6792], ["Si", 0.2196, 0.9404, 0.9303], ["B", 0.6993, 0.8458, 0.6708], ["O", 0.7301, 0.1651, 0.5821], ["O", 0.0832, 0.2543, 0.6165]]}, "definitions": "The barrier for holes is the channel's valence edge less the insulator's, and that for electrons is the insulator's conduction edge less the channel's. By our own rule, the glass's valence edge passes over one filled level for every 20 anions, which in oxides usually puts it 0.2 to 0.7 eV under the highest, and with nitrogen can put it further. Its conduction edge passes over up to as many empty levels that are spread over fewer than ten atoms.", "run_times": ["r²SCAN and HSE06 on the channel's crystal in our DFT code (8 atoms): 40 s on 16 vCPUs (AMD EPYC).", "melt, quench and vibrations of the glass with PET-MAD, 6 runs (121 atoms): 1,122 to 1,188 s each on 4 vCPUs (Intel Xeon).", "r²SCAN relaxation of the glass in our DFT code, 6 runs (121 atoms): 136 to 361 s each on 16 vCPUs (AMD EPYC, Intel Xeon).", "levels of the glass in our DFT code, once with HSE06 and twice with dielectric-dependent PBE0, 6 runs (121 atoms): 180 to 384 s each on 16 vCPUs (AMD EPYC, Intel Xeon).", "melt and quench of the insulator on the channel with PET-MAD, 10 runs (247 atoms): 1,205 to 1,570 s each on 16 vCPUs (AMD EPYC, Intel Xeon).", "r²SCAN relaxation of the stack in our DFT code, 10 runs (247 atoms): 220 to 600 s each on 16 vCPUs (AMD EPYC, Intel Xeon)."]}